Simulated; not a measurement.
{"formula": "Ca2Pt2Si3", "space_group": "Cmcm", "property": "optical response and colour of a metal", "method": {"name": "r²SCAN", "program": "dft", "known_error": "In our tests on 21 metals, its reflectance near 633 nm missed the measured one by 4 percentage points in the median, but by 19 to 28 in copper, TiN and AuAl₂, and in an earlier test by 38 in VN."}, "notes": ["The spectrum is that of independent particles, without local fields or spin–orbit coupling. The free electrons' damping isn't calculated, but taken as 0.1 eV. The transitions between bands are smeared by 0.1 eV, and their lifetimes, which would smooth peaks and dips, are left out.", "A reflectance is a flat surface's at normal incidence, and the colour is that of its mirror reflection in daylight. They and ε are means over polarisations. The film is free-standing and has that mean ε, and the sunlight is AM1.5G. The sphere is far smaller than the wavelength, and a value for a range is a mean over photon energy.", "The lowest plasmon is taken as the first energy at which ε₁ rises through zero with an ε₂ under 2, or under 5 if that zero is sharp. The strongest peak of energy loss can lie far higher. Over 8 eV ε₁ often grazes zero, so the plasmon can be many eV wide, and another zero could have counted. Its energy hasn't been tested against measurement."], "structure": {"cell": {"a": 4.241, "b": 17.341, "c": 6.976}, "sites": [["Ca", "4c", 0, 0.0614, 0.25], ["Ca", "4c", 0, 0.8464, 0.25], ["Pt", "8f", 0, 0.3106, 0.5478], ["Si", "4c", 0, 0.232, 0.25], ["Si", "8f", 0, 0.4403, 0.0772]], "relaxed_in": "r²SCAN", "starting_structure": "a calculated one from the Alexandria database"}, "values": {"unscreened_plasma_energy_of_free_electrons_eV": 3.11, "least_unscreened_plasma_energy_over_polarisations_eV": 2.59, "polarisation_of_plasmon_and_onset": "along a", "lowest_plasmon_eV": 15.94, "interband_onset_eV": null, "reflectance_percent": {"450 nm": 43, "550 nm": 43, "633 nm": 43, "650 nm": 43}, "permittivity_at_633_nm": {"ε1": 7.0, "ε2": 13}, "interband_ε2": {"0.5 eV": 26, "0.75 eV": 16, "1 eV": 17, "1.25 eV": 20, "1.5 eV": 15, "2 eV": 13, "3 eV": 13, "5 eV": 7.5}, "colour_CIELAB": {"L*": 71, "a*": -1, "b*": -1, "C*": 1}, "sunlight_absorbed_by_an_opaque_piece_percent": 54, "daylight_through_a_10_nm_film_percent": 31, "width_of_hyperbolic_range_eV": 0.0, "absorption_of_a_small_sphere_in_water_um2_per_um3": {"400 to 700 nm": 13, "700 to 1350 nm": 6.1}, "mean_interband_ε2_from_800_to_2500_nm": 18}, "ground_state": {"method": "r²SCAN", "program": "dft", "energy_above_hull_meV_per_atom": 102, "magnetic_order": "none"}, "notes_on_the_results": {"notes": ["The free electrons' plasma energy is 3.11 eV (3.6 along a, 2.6 along b and 3.1 along c). The plasmon is given for light polarised along a, where the crystal conducts best. That polarisation's ε₁ first rises through zero at 0.95 eV, but with an ε₂ of 7.1 that is too damped to count as a plasmon. The lowest zero that is sharp, or has little loss, is the plasmon at 15.94 eV.", "Up to 8 eV, the mean ε₂ of the transitions between bands has local peaks of 30 at 0.4 eV and 20 at 1.2 eV. For light polarised along a, the ε₂ of the transitions between bands is already over 1 at 0.3 eV, the lowest energy that is looked at, so no onset is given. A clear window, in which it stays under 1 just above the plasmon, is looked for only where the plasmon lies under 5 eV.", "At 633 nm, by axis, ε is 6.2 + 9.5i along a, 1.5 + 16i along b and 13 + 14i along c. Depending on the polarisation, it reflects 35% along a, 49% along b and 43% along c, a contrast of 14 points.", "Between 0.5 and 5 eV, a small sphere of it in water absorbs with its most prominent peak at 0.95 eV, where its cross-section for each volume is 6.6 μm² per μm³ and ε is −0.08 + 7.1i for the polarisation that absorbs most. By 5 eV that cross-section has risen further, to 60. The sphere's plasmon needs ε₁ near −3.5 and a small ε₂.", "From 4.58 eV to 7.39 eV, ε₁ is negative for one polarisation and positive for another, and that is the widest of several such stretches. But to count as hyperbolic it has to be larger in size than ε₂ in both, and no such range is 0.05 eV wide. Within that stretch it comes nearest at 5.44 eV, where ε is 1.6 + 7.4i along a, −1.5 + 8.5i along b and −1.7 + 7.7i along c."]}, "run_times": {"this_property": ["r²SCAN single point with independent-particle optics (14 atoms, 240 k-points, 120-point k-mesh for the optics, 185 bands, k·p interpolation between the k-points): 4.0 min on 4 vCPUs (Intel Xeon)."]}}